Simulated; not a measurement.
{"formula": "Sc11Os4", "space_group": "Fm-3m", "property": "relaxed structure and formation energy", "method": {"name": "r²SCAN", "program": "dft", "known_error": "On alloys and other crystals with few anions or none in our tests, it missed measured formation enthalpies by 0.05 eV per atom and volumes by 1.5% on average. Its competing phases and elements may have used any of our builds. Put on one zero, their energies agreed within 0.13 meV per atom in nine of ten, but about one magnetic run in fifty ended in another state."}, "notes": ["A learned potential took the relaxation's first steps, and DFT finished it. No distortion of lower symmetry was looked for, except any that an order of spins or orbitals brings, so the crystal may be unstable against one.", "The values with spin–orbit coupling rest on a further run, with no atom moved. All the others leave it out.", "The hull is built from a list of measured and predicted phases of these elements, in the same method. Most of those were relaxed by a learned potential and then loosely by DFT, which in a few left the potential's cell as it was.", "In our tests the cohesive energies of 22 transition metals missed by 0.4 eV per atom on average, and a compound carries its elements' errors in proportion.", "The states at the Fermi level are averaged over about 0.1 eV.", "A label such as Sc1 counts that element's sites, in the structure's order.", "The formation energy is relative to hcp Sc (ferromagnetic in r²SCAN, unlike the real metal; the moments lower that metal by about 40 meV per Sc atom) and hcp Os.", "Our list of phases has no other structure of this formula, so none was compared."], "structure": {"cell": {"a": 13.333}, "sites": [["Sc", "24e", 0.1984, 0, 0], ["Sc", "32f", 0.1553, 0.1553, 0.1553], ["Sc", "32f", 0.3829, 0.3829, 0.3829], ["Os", "4a", 0, 0, 0], ["Os", "4b", 0.5, 0.5, 0.5], ["Os", "24d", 0, 0.25, 0.25]], "relaxed_in": "r²SCAN", "before_relaxation": {"source": "a measured one from the Crystallography Open Database", "space_group": "Fm-3m", "cell": {"a": 13.344}, "sites": [["Sc", "24e", 0.2026, 0, 0], ["Sc", "32f", 0.1569, 0.1569, 0.1569], ["Sc", "32f", 0.3837, 0.3837, 0.3837], ["Os", "4a", 0, 0, 0], ["Os", "4b", 0.5, 0.5, 0.5], ["Os", "24d", 0, 0.25, 0.25]]}}, "values": {"formation_energy_eV_per_atom": -0.392, "energy_above_hull_meV_per_atom": 0, "cohesive_energy_eV_per_atom": 5.51, "band_gap_eV": 0.0, "states_at_fermi_level_per_eV_per_atom": 0.47, "unenhanced_sommerfeld_coefficient_mJ_per_K2_per_mol_of_atoms": 1.12, "density_g_per_cm3": 7.04, "volume_Å3_per_atom": 19.75, "magnetic_order": "none", "formation_energy_with_spin_orbit_eV_per_atom": -0.387, "band_gap_with_spin_orbit_eV": 0.0, "states_at_fermi_level_with_spin_orbit_per_eV_per_atom": 0.57, "dimensions_of_bonding": 3, "is_polar": false, "nearest_neighbours_Å": {"Sc–Os": 2.65}, "neighbours": {"Sc1": "5 Os (1 at 2.65 and 4 at 3.40 Å) and 8 Sc (4 at 2.98 and 4 at 3.31 Å)", "Sc2": "3 Os at 2.73 Å and 9 Sc (3 at 2.98, 3 at 3.12 and 3 at 3.57 Å)", "Sc3": "4 Os (1 at 2.70 and 3 at 2.95 Å) and 9 Sc (6 at 3.12 and 3 at 3.31 Å)", "Os1": "6 Sc at 2.65 Å [octahedron]", "Os2": "8 Sc at 2.70 Å [cube]", "Os3": "12 Sc (4 at 2.73, 4 at 2.95 and 4 at 3.40 Å) [distorted icosahedron]"}, "lowest_mixture_of_other_formulas": [{"formula": "Sc2Os", "space_group": "I4/mmm", "share_of_atoms": 0.66, "formation_energy_eV_per_atom": -0.437, "structure_is_from": "OQMD"}, {"formula": "Sc44Os7", "space_group": "F-43m", "share_of_atoms": 0.34, "formation_energy_eV_per_atom": -0.199, "structure_is_from": "the Materials Project"}], "energy_above_that_mixture_meV_per_atom": -36}, "measured": ["Measured at an unlisted temperature: a = 13.344 Å (Acta Crystallographica B 36, 7, 1980; COD 2106088). The relaxed volume is 0.2% smaller. In the measured cell, the relaxed fractional coordinates put every atom within 0.06 Å of its measured place.", "Measured: volume 19.80 Å³/atom (diffraction)."], "notes_on_the_results": {"notes": ["The relaxed crystal is itself among the listed phases, one from the Materials Project, and the Materials Project or the COD lists a sample in its space group.", "No lower state came from starting with parallel or opposed spins."]}, "run_times": {"relaxation_and_ground_state": ["r²SCAN single point, 5 runs: from 7 s (30 atoms, 16 k-points, spin-polarised) to 59 s (60 atoms, 32 k-points, spin-polarised, light settings) on 16 vCPUs (AMD EPYC), summing to 3.2 min.", "r²SCAN single point, 6 runs (30 atoms, 4×4×4 k-mesh, light settings): from 13 s to 70 s (spin-polarised) on 4 vCPUs (Intel Xeon), summing to 4.7 min.", "r²SCAN relaxation (30 atoms, 4×4×4 k-mesh, 4 steps): 21 s on 16 vCPUs (AMD EPYC).", "r²SCAN single point with band energies (30 atoms, 5×5×5 k-mesh, bands at 32 k-points): 37 s on 4 vCPUs (AMD EPYC 9R45).", "r²SCAN single point with density of states (30 atoms, 3×3×3 k-mesh, 6×6×6 k-mesh for the density of states): 3 s on one H100 GPU.", "r²SCAN+SOC single point with density of states (30 atoms, 3×3×3 k-mesh, 6×6×6 k-mesh for the density of states): 25 s on 16 vCPUs (AMD EPYC).", "Together these used 85 vCPU-minutes and 3 s of an H100."]}}